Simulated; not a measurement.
{"formula": "TiV(PO4)2", "space_group": "P1", "property": "relaxed structure and formation energy", "method": {"name": "r²SCAN+U (U = 1.4 eV on Ti and 1 eV on V)", "program": "dft", "known_error": "On oxides and halides with a U in our tests, it missed measured formation enthalpies by 0.03 eV per atom and volumes by 1% on average. Its competing phases and elements may have used any of our builds. Put on one zero, their energies agreed within 0.13 meV per atom in nine of ten, but about one magnetic run in fifty ended in another state."}, "notes": ["A learned potential took the relaxation's first steps, and DFT finished it. No distortion of lower symmetry was looked for, except any that an order of spins or orbitals brings, so the crystal may be unstable against one.", "The hull is built from a list of measured and predicted phases of these elements, in the same method. Most of those were relaxed by a learned potential and then loosely by DFT, which in a few left the potential's cell as it was.", "The energies of the metals with a U, and of O₂, F₂ and Cl₂, each have a shift that is fitted to measured formation enthalpies.", "A label such as Ti1 counts that element's sites, in the structure's order.", "The formation energy is relative to Ti's fitted energy, V's fitted energy, black P (measured enthalpies usually start from red P or else from white P, which lies higher) and O₂'s fitted energy.", "Our list of phases has no other structure of this formula, so none was compared.", "The relaxed crystal is itself among the listed phases, one from the Materials Project.", "In our tests on oxides, the gap in r²SCAN with a U missed measured ones by 0.5 eV on average, and was about as often too wide as too narrow.", "r²SCAN+U can choose the wrong magnetic order, or give one to a crystal that really has none.", "With a U, an order of the d orbitals can distort a crystal far more than it really does."], "caution": "Some of these results are doubtful; see the notes after them.", "structure": {"cell": {"a": 8.48, "b": 8.491, "c": 8.504, "alpha": 60.74, "beta": 60.89, "gamma": 60.86}, "sites": [["Ti", "1a", 0, 0, 0], ["Ti", "1a", 0.2125, 0.2138, 0.2124], ["Ti", "1a", 0.7085, 0.7093, 0.7087], ["V", "1a", 0.3535, 0.3537, 0.3524], ["V", "1a", 0.4955, 0.4934, 0.4932], ["V", "1a", 0.8545, 0.8544, 0.8542], ["P", "1a", 0.1049, 0.8109, 0.4009], ["P", "1a", 0.3084, 0.6076, 0.8925], ["P", "1a", 0.4011, 0.1051, 0.8105], ["P", "1a", 0.6066, 0.8928, 0.3087], ["P", "1a", 0.8102, 0.401, 0.1034], ["P", "1a", 0.8927, 0.3095, 0.6066], ["O", "1a", 0.0343, 0.8645, 0.2394], ["O", "1a", 0.0871, 0.303, 0.4482], ["O", "1a", 0.1121, 0.7696, 0.9168], ["O", "1a", 0.1683, 0.9654, 0.3676], ["O", "1a", 0.2397, 0.0351, 0.8624], ["O", "1a", 0.2632, 0.616, 0.4068], ["O", "1a", 0.3018, 0.4489, 0.0876], ["O", "1a", 0.3422, 0.5482, 0.7364], ["O", "1a", 0.3682, 0.1678, 0.9648], ["O", "1a", 0.4081, 0.2636, 0.6151], ["O", "1a", 0.4481, 0.0874, 0.3021], ["O", "1a", 0.4682, 0.6795, 0.8425], ["O", "1a", 0.5463, 0.7358, 0.3423], ["O", "1a", 0.5967, 0.9427, 0.7886], ["O", "1a", 0.6155, 0.4066, 0.2601], ["O", "1a", 0.6788, 0.8417, 0.468], ["O", "1a", 0.7369, 0.3446, 0.5434], ["O", "1a", 0.7686, 0.9157, 0.1131], ["O", "1a", 0.7901, 0.5967, 0.9405], ["O", "1a", 0.8416, 0.4689, 0.6782], ["O", "1a", 0.8644, 0.2401, 0.0321], ["O", "1a", 0.9142, 0.1137, 0.7687], ["O", "1a", 0.9422, 0.7898, 0.5958], ["O", "1a", 0.9648, 0.368, 0.1669]], "relaxed_in": "r²SCAN+U (U = 1.4 eV on Ti and 1 eV on V)", "before_relaxation": {"source": "a calculated one from the Materials Project", "space_group": "R3", "cell": {"a": 8.681, "c": 20.985}, "sites": [["Ti", "3a", 0, 0, 0], ["Ti", "3a", 0, 0, 0.2115], ["Ti", "3a", 0, 0, 0.5015], ["V", "3a", 0, 0, 0.3555], ["V", "3a", 0, 0, 0.7148], ["V", "3a", 0, 0, 0.8572], ["P", "9b", 0.0008, 0.7072, 0.1065], ["P", "9b", 0.0401, 0.3731, 0.2736], ["O", "9b", 0.0027, 0.2019, 0.667], ["O", "9b", 0.0117, 0.8175, 0.1659], ["O", "9b", 0.0148, 0.1814, 0.2767], ["O", "9b", 0.0192, 0.8301, 0.7824], ["O", "9b", 0.1454, 0.672, 0.713], ["O", "9b", 0.1462, 0.4745, 0.2129], ["O", "9b", 0.1674, 0.4825, 0.5995], ["O", "9b", 0.1694, 0.6878, 0.0998]]}}, "values": {"formation_energy_eV_per_atom": -2.718, "energy_above_hull_meV_per_atom": 10, "band_gap_eV": 0.78, "gap_is_direct": false, "least_direct_gap_eV": 0.79, "density_g_per_cm3": 3.26, "volume_Å3_per_atom": 12.25, "magnetic_order": "ferrimagnetic", "kind_of_order_is_decided_in_this_method": false, "net_moment_μB_per_formula_unit": 1.0, "dimensions_of_bonding": 3, "is_polar": true, "nearest_neighbours_Å": {"P–O": 1.5, "Ti–O": 1.86, "V–O": 1.94}, "neighbours": {"Ti1 and Ti3": "6 O at 1.86 to 2.05 Å [TiO₆ octahedron, angles 78 to 97°]", "Ti2": "6 O at 1.97 to 2.09 Å [TiO₆ octahedron, angles 81 to 99°]", "V1 and V3": "6 O at 2.16 to 2.21 Å", "V2": "6 O at 1.94 to 2.06 Å [VO₆ octahedron, angles 80 to 97°]", "P1, P2, P3, P4, P5 and P6": "4 O at 1.50 to 1.56 Å", "O1, O4, O5, O9, O12, O16, O20, O21 and O24": "1 P at 1.50 to 1.54 Å and 1 Ti at 1.86 to 1.98 Å (P–O–Ti 151 to 157°)", "O2, O3, O7, O11, O14, O18, O19, O22 and O23": "1 P at 1.54 to 1.56 Å, 1 Ti at 2.03 to 2.09 Å and 1 V at 2.18 to 2.21 Å", "O6, O10 and O15": "1 P at 1.53 to 1.54 Å and 2 V at 2.03 to 2.19 Å", "O8, O13 and O17": "1 P at 1.50 to 1.51 Å and 1 V at 1.94 to 1.98 Å (P–O–V 153°)"}, "shortest_distances_of_other_pairs_Å": {"Ti–V": 2.9, "V–V": 2.91}, "lowest_mixture_of_other_formulas": [{"formula": "TiPO4", "space_group": "Cmcm", "share_of_atoms": 0.5, "formation_energy_eV_per_atom": -2.883, "structure_is_from": "the Materials Project"}, {"formula": "VPO4", "space_group": "Cmcm", "share_of_atoms": 0.5, "formation_energy_eV_per_atom": -2.574, "structure_is_from": "the Materials Project"}], "energy_above_that_mixture_meV_per_atom": 10}, "notes_on_the_results": {"notes": ["The crystal's structure is within 0.1 Å of space group R3.", "The crystal's relaxation began in space group R3 with 36 atoms in the primitive cell, and didn't keep that symmetry.", "Through its 6 O, each Ti shares a face with 1 V, and corners with 6 P. Through its 6 O, V1 shares faces with 1 Ti and 1 V, and corners with 6 P. Through its 6 O, V2 shares a face with 1 V, and corners with 6 P. Through its 6 O, V3 shares faces with 2 Ti, and corners with 6 P. Through its 4 O, each P shares corners with 3 Ti and 3 V.", "The magnetic order is undecided, since the lowest states are too close to rank with confidence.", "Occupations of the d shells' natural orbitals, out of 1 for each spin, with U = 1.4 eV on Ti and 1 eV on V: Ti2, majority 0.94, 0.21, 0.20, 0.11 × 2 and minority 0.19 × 2, 0.10, 0.09, 0.07; Ti1, majority 0.27 × 2, 0.20, 0.18, 0.17 and minority 0.27, 0.26, 0.17 × 2, 0.14; Ti3, majority 0.27 × 2, 0.18 × 2, 0.17 and minority 0.27 × 2, 0.17 × 2, 0.14; V3, majority 0.99 × 2, 0.94, 0.12 × 2 and minority 0.10 × 2, 0.03, 0.02 × 2. Other sites are left out.", "The electrons with a U may settle in several states, and this is the lowest that a search found in this cell. The orbitals with a U have less symmetry than the starting structure, and the atoms were free to follow.", "The band gap is indirect, from the zone-boundary point k = (0.5, 0.5, 0.5) to a point near k = (−0.09, 0.17, 0.46). Both edges of the gap belong to the majority spin. The least direct gap within one spin lies at the zone-boundary point k = (0.5, 0, 0.5). Here k is in the reciprocal axes of the conventional cell."]}, "run_times": {"relaxation_and_ground_state": ["The learned potential PET-OMat, first guess at the structure, which DFT may not use (36 atoms): 14 s on 4 vCPUs (AMD EPYC).", "r²SCAN+U single point (36 atoms, 3×3×3 k-mesh, spin-polarised): 35 s on 16 vCPUs (AMD EPYC).", "r²SCAN+U search for the lowest filling of the orbitals, 3 runs (36 atoms, spin-polarised, light settings): from 57 s (8 k-points) to 14 min (9 k-points) on 4 vCPUs (AMD EPYC), summing to 23 min.", "r²SCAN+U single point, 82 runs: from 24 s (36 atoms, 3×3×3 k-mesh, spin-polarised, light settings) to 4.8 min (72 atoms, 54 k-points, spin-polarised) on 16 vCPUs (AMD EPYC), summing to 1.7 h.", "r²SCAN+U relaxation, 8 runs (spin-polarised): from 2.5 min (36 atoms, 108 k-points, 2 steps) to 15 min (36 atoms, 98 k-points, 22 steps) on 16 vCPUs (AMD EPYC), summing to 41 min.", "r²SCAN+U single point with band energies, 2 runs (36 atoms, 108 k-points, spin-polarised): 2.7 min (bands at 69 k-points) and 4.6 min (bands at 231 k-points) on 16 vCPUs (AMD EPYC).", "Together these used 41 vCPU-hours."]}}